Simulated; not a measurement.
{"property": "hyperfine couplings of a paramagnetic defect, as ESR and ENDOR would see them", "host": "polar orthorhombic HfO₂", "formula": "HfO2", "defect": "In on a site of Hf", "symbol": "In_Hf", "charge": -2, "spin_S": "1/2", "method": "Every coupling is calculated by DFT, and not measured, in the plane-wave PAW program VASP 6.6.1 (a patched build), with the tensors as in Szász, Hornos, Marsman and Gali (Phys. Rev. B 88, 075202). Each is under its method's name: the screened hybrid HSE06; DD-PBE0, an unscreened hybrid with a share of 1/ε∞ = 0.212 of exact exchange (with ε∞ from r²SCAN in our DFT code); the meta-GGA r²SCAN; or the GGA PBEsol. With less exact exchange a trapped carrier tends to spread further. The cell has 144 sites, on r²SCAN's lattice from our DFT code, with the Γ point alone, a cutoff of 400 eV and the PAW files Hf_sv, In_d and O. The starting structure and the spin came from an earlier search over sites, shapes and spins, in r²SCAN and HSE06 in our DFT code. HSE06 relaxed it at that spin, aiming at forces under 0.05 eV/Å. Each method was then made self-consistent at that one structure and spin, from HSE06's orbitals. The contact term includes VASP's perturbative term for the core's polarisation at O, which VASP finds with a GGA's potential in every method. It leaves out the frozen core's polarisation at Hf and In. No quadrupole coupling is given for Hf, as the field gradient there depends too much on the PAW file or on spin–orbit coupling. The calculation is scalar-relativistic, with no spin–orbit coupling, and so has no g shift and no orbital term. It has no vibrations either. Nuclear spins, moments and abundances are from EasySpin's table, after Stone (IAEA INDC(NDS)-0658 and 0650).", "lab_check": "For nuclei other than transition-metal guests' own, the method passed its check against 73 measured couplings of 45 centres: HSE06's median error in a coupling's size was 7%, with 65 within 30%. DD-PBE0's was 7%, r²SCAN's 10% and PBEsol's 19%. HSE06's median error in 16 measured quadrupole couplings' sizes was 8%, and 58 of 71 centres had the point group of their source's model. Signs weren't checked, and many of the measured values were read from abstracts or from others' tables. Another 8 measured centres have no finished calculation.", "known_error": "In tests in HSE06 on a few centres, the largest coupling of the atom with the most spin changed by up to 7% in a cell twice as large (5 centres, in SiC, AlN, Si₃N₄ and HfO₂), by up to 3% with a higher cutoff and finer grids (9 centres), and by under 1% when relaxed further (10). In the first two of those tests, weaker couplings changed by up to 11% and 6%. All of those were at the Γ point. For five more centres in smaller cells of InGaZnO₄, In₂O₃ and ZnO, three of them at a mean-value point, the higher cutoff and finer grids changed none by over 4%. In narrower gaps the spin reaches further, and the errors are larger: for Se⁺ in Si, in PBEsol, 512 sites on a mesh changed the nearest Si's coupling by about 20%, and a weaker one by over a factor of two. Each PAW file was tested on a few small radicals or free ions, against all-electron X2C in PySCF in the same functional, with the coupling's operator by our own code. Each isotope below has VASP's error in a for the worst test with s-like spin, and for the worst with pure p or d spin, whose a comes from polarisation alone, where there was such a test. Those errors are percentages of the all-electron HSE06 value, and a positive one lies on the side away from zero. With p or d spin, much of r²SCAN's and PBEsol's difference from HSE06 in a is this error in the core's treatment, so b and the atoms' spins compare the functionals more fairly. The field gradients weren't tested in that way. Quadrupole couplings of B, Zn, Ga, Ge and In may be somewhat off. Searching 61 defects again, with three times the random moves, found a lower state at 7 of their 183 stable charges (4%).", "definitions": "Couplings are for H = S·A·I, with the state's whole spin S, and include the sign of the isotope's magnetic moment. The isotropic part a is the contact term. The axial part b is half of the dipolar principal value of largest size, so an axial tensor has a + 2b along its axis and a − b across it. At g = 2, 28.0 MHz splits a line by 1 mT. Vzz is the electric field gradient's principal value of largest size, and η is |Vxx − Vyy|/|Vzz|. In the methods other than HSE06, b and Vzz are from the principal values whose axes lie nearest to HSE06's. An atom's spin is the net spin, in electrons, of all the space that is nearer to it than to any other atom, so a vacancy's is shared among its neighbours. The parts by angular momentum are those within its PAW sphere, which misses much of a diffuse orbital and can take in some of a neighbour's. Places are in Å from the defect's middle. They and the axes are in the Cartesian frame of the primitive cell below. A small v is a vacancy.", "notes": ["In the search this charge was never the lowest, at any Fermi level in the gap, so it would be seen only out of equilibrium, as after light or irradiation.", "In the search for starts this host's cell held electrons even around isovalent Zr, so a weakly held electron may be partly the host's own."], "structure_in_HSE06": {"in_words": "One In lies on a 7-fold site of Hf, with 7 O at 2.15 to 2.55 Å.", "atoms_as_element_x_y_z_spin": ["In 0.00 0.00 0.00 0.43", "O 0.88 1.78 -0.81 0.07", "O 1.47 -1.15 1.27 0.06", "O -0.60 0.91 1.99 0.03", "O -1.90 0.96 -0.85 0.05", "O -1.33 -1.54 1.29 0.04", "O -1.28 -1.65 -1.43 0.06", "O 1.70 -1.26 -1.42 0.06"]}, "spin_on_all_atoms_by_element": {"HSE06": {"Hf": 0.13, "In": 0.43, "O": 0.44}, "DD-PBE0": {"Hf": 0.13, "In": 0.42, "O": 0.44}, "r²SCAN": {"Hf": 0.17, "In": 0.4, "O": 0.43}, "PBEsol": {"Hf": 0.18, "In": 0.36, "O": 0.45}}, "isotopes": {"¹¹⁵In": {"I": "9/2", "γ/2π_MHz/T": 9.386, "Q_barn": 0.77, "natural_abundance_percent": 95.71, "tests_on_radicals": {"with s-like spin": {"all_electron_a_in_HSE06_MHz": 3007, "VASP's_error_percent": {"HSE06": -3, "r²SCAN": 0, "PBEsol": 1}}, "with pure p spin": {"all_electron_a_in_HSE06_MHz": -489, "VASP's_error_percent": {"HSE06": -3, "r²SCAN": 2, "PBEsol": -2}}, "VASP's_error_in_b_in_HSE06_percent": 0}}, "¹⁷O": {"I": "5/2", "γ/2π_MHz/T": -5.774, "Q_barn": -0.0256, "natural_abundance_percent": 0.038, "tests_on_radicals": {"with s-like spin": {"all_electron_a_in_HSE06_MHz": -275, "VASP's_error_percent": {"HSE06": 3, "r²SCAN": 15, "PBEsol": 6}}, "with pure p spin": {"all_electron_a_in_HSE06_MHz": -58.8, "VASP's_error_percent": {"HSE06": 5, "r²SCAN": 69, "PBEsol": 19}}, "VASP's_error_in_b_in_HSE06_percent": 2}}, "¹⁷⁷Hf": {"I": "7/2", "γ/2π_MHz/T": 1.728, "Q_barn": 3.37, "natural_abundance_percent": 18.6, "tests_on_radicals": {"with pure d spin": "none", "with s-like spin": {"all_electron_a_in_HSE06_MHz": 511, "VASP's_error_percent": {"HSE06": 10, "r²SCAN": 10, "PBEsol": 12}}, "VASP's_error_in_b_in_HSE06_percent": -7}}}, "about_the_shells": "No symmetry was imposed on the runs. The approximate point group has those of the crystal's operations that keep the nearby atoms within 0.07 Å (0.2 Å in a flexible network, if its bonds match), and the main spins and their couplings within 15%, in HSE06 or on a mesh if one was run. Spins and tensors are averaged over it, since the supercell and its k-point often have less symmetry than the defect. Where they split like nuclei by more than that, the group found is too low. A shell is the nuclei of one element that lie about as far from the defect's middle and whose principal values match within about 5% of the largest, by symmetry or by chance. Its values are their mean, and its place, neighbours and axis are those of one of them. Only the defect's own atoms, those with the most spin and the most strongly coupled are given, and none that lies nearly as close to the defect's image in the next cell. The values are for one frozen structure, whose spin can be gathered on fewer atoms than ESR finds. A real centre that hops or tunnels between like distortions shows their average, and one on another of the host's sites may differ.", "approximate_point_group": "C1", "shells": [{"nucleus": "¹¹⁵In", "count": 1, "role": "the defect's own and the one with the most spin in HSE06", "place_Å": "0.00 0.00 0.00", "neighbours": "5 O at 2.15 to 2.41 Å", "spin_on_each_atom": {"HSE06": 0.43, "DD-PBE0": 0.422, "r²SCAN": 0.401, "PBEsol": 0.365}, "spin_in_its_sphere_in_HSE06": {"s": 0.42, "p": 0.026, "d": 0.003}, "isotropic_a_MHz": {"HSE06": 12749, "DD-PBE0": 12570, "r²SCAN": 12406, "PBEsol": 11278}, "axial_b_MHz": {"HSE06": 21.4, "DD-PBE0": 20.6, "r²SCAN": 19.8, "PBEsol": 15.7}, "principal_values_in_HSE06_MHz": [12792, 12728, 12727], "quadrupole_coupling_eQVzz/h_MHz": {"HSE06": -110, "DD-PBE0": -111, "r²SCAN": -108, "PBEsol": -116}, "η_in_HSE06": 0.33}, {"nucleus": "¹⁷O", "count": 1, "place_Å": "0.88 1.78 -0.81", "from_the_nearest_atom_with_the_most_spin_Å": 2.15, "neighbours": "2 Hf at 2.03 Å and 1 In at 2.15 Å", "spin_on_each_atom": {"HSE06": 0.07, "DD-PBE0": 0.07, "r²SCAN": 0.065, "PBEsol": 0.067}, "spin_in_its_sphere_in_HSE06": {"s": 0.012, "p": 0.042}, "isotropic_a_MHz": {"HSE06": -110, "DD-PBE0": -109, "r²SCAN": -104, "PBEsol": -94.6}, "core's_part_of_a_in_HSE06_MHz": 5.38, "axial_b_MHz": {"HSE06": -8.63, "DD-PBE0": -8.69, "r²SCAN": -8.01, "PBEsol": -8.07}, "principal_values_in_HSE06_MHz": [-127, -101, -101], "axis_of_b_in_HSE06": "0.36 0.88 -0.30", "quadrupole_coupling_eQVzz/h_MHz": {"HSE06": 1.78, "DD-PBE0": 1.77, "r²SCAN": 1.74, "PBEsol": 1.76}, "η_in_HSE06": 0.61}, {"nucleus": "¹⁷O", "count": 1, "place_Å": "1.47 -1.15 1.27", "from_the_nearest_atom_with_the_most_spin_Å": 2.26, "neighbours": "3 Hf at 2.10 to 2.17 Å and 1 In at 2.26 Å", "spin_on_each_atom": {"HSE06": 0.056, "DD-PBE0": 0.056, "r²SCAN": 0.052, "PBEsol": 0.054}, "spin_in_its_sphere_in_HSE06": {"s": 0.009, "p": 0.026}, "isotropic_a_MHz": {"HSE06": -86.5, "DD-PBE0": -85.8, "r²SCAN": -81.5, "PBEsol": -76.7}, "core's_part_of_a_in_HSE06_MHz": 3.02, "axial_b_MHz": {"HSE06": -5.47, "DD-PBE0": -5.54, "r²SCAN": -5.03, "PBEsol": -5.22}, "principal_values_in_HSE06_MHz": [-97.4, -81.1, -80.9], "axis_of_b_in_HSE06": "0.60 -0.50 0.62", "quadrupole_coupling_eQVzz/h_MHz": {"HSE06": -0.99, "DD-PBE0": -0.97, "r²SCAN": -0.93, "PBEsol": -0.8}, "η_in_HSE06": 0.46}, {"nucleus": "¹⁷O", "count": 1, "place_Å": "1.70 -1.26 -1.42", "from_the_nearest_atom_with_the_most_spin_Å": 2.55, "neighbours": "3 Hf at 2.05 to 2.14 Å", "spin_on_each_atom": {"HSE06": 0.056, "DD-PBE0": 0.056, "r²SCAN": 0.052, "PBEsol": 0.05}, "spin_in_its_sphere_in_HSE06": {"s": 0.007, "p": 0.017}, "isotropic_a_MHz": {"HSE06": -67.2, "DD-PBE0": -66.0, "r²SCAN": -63.9, "PBEsol": -54.5}, "core's_part_of_a_in_HSE06_MHz": 1.78, "axial_b_MHz": {"HSE06": -3.88, "DD-PBE0": -3.9, "r²SCAN": -3.65, "PBEsol": -3.37}, "principal_values_in_HSE06_MHz": [-75.0, -63.4, -63.2], "axis_of_b_in_HSE06": "0.83 -0.47 -0.31", "quadrupole_coupling_eQVzz/h_MHz": {"HSE06": -0.87, "DD-PBE0": -0.9, "r²SCAN": -1.02, "PBEsol": -1.06}, "η_in_HSE06": 0.69}, {"nucleus": "¹⁷O", "count": 1, "place_Å": "-1.90 0.96 -0.85", "from_the_nearest_atom_with_the_most_spin_Å": 2.29, "neighbours": "2 Hf at 1.97 to 2.06 Å and 1 In at 2.29 Å", "spin_on_each_atom": {"HSE06": 0.049, "DD-PBE0": 0.049, "r²SCAN": 0.045, "PBEsol": 0.047}, "spin_in_its_sphere_in_HSE06": {"s": 0.006, "p": 0.026}, "isotropic_a_MHz": {"HSE06": -59.0, "DD-PBE0": -58.0, "r²SCAN": -53.8, "PBEsol": -46.6}, "core's_part_of_a_in_HSE06_MHz": 3.44, "axial_b_MHz": {"HSE06": -5.49, "DD-PBE0": -5.54, "r²SCAN": -5.04, "PBEsol": -5.14}, "principal_values_in_HSE06_MHz": [-70.0, -53.7, -53.3], "axis_of_b_in_HSE06": "0.88 -0.40 0.24", "quadrupole_coupling_eQVzz/h_MHz": {"HSE06": 1.75, "DD-PBE0": 1.72, "r²SCAN": 1.68, "PBEsol": 1.61}, "η_in_HSE06": 0.56}, {"nucleus": "¹⁷O", "count": 1, "place_Å": "-1.28 -1.65 -1.43", "from_the_nearest_atom_with_the_most_spin_Å": 2.53, "neighbours": "3 Hf at 2.08 to 2.17 Å", "spin_on_each_atom": {"HSE06": 0.058, "DD-PBE0": 0.058, "r²SCAN": 0.054, "PBEsol": 0.052}, "spin_in_its_sphere_in_HSE06": {"s": 0.006, "p": 0.022}, "isotropic_a_MHz": {"HSE06": -57.7, "DD-PBE0": -56.5, "r²SCAN": -54.8, "PBEsol": -45.4}, "core's_part_of_a_in_HSE06_MHz": 2.81, "axial_b_MHz": {"HSE06": -4.87, "DD-PBE0": -4.86, "r²SCAN": -4.59, "PBEsol": -4.27}, "principal_values_in_HSE06_MHz": [-67.4, -53.0, -52.6], "axis_of_b_in_HSE06": "0.69 0.63 0.35", "quadrupole_coupling_eQVzz/h_MHz": {"HSE06": -1.32, "DD-PBE0": -1.31, "r²SCAN": -1.33, "PBEsol": -1.3}, "η_in_HSE06": 0.91}, {"nucleus": "¹⁷O", "count": 1, "place_Å": "-1.33 -1.54 1.29", "from_the_nearest_atom_with_the_most_spin_Å": 2.41, "neighbours": "3 Hf at 2.09 to 2.20 Å and 1 In at 2.41 Å", "spin_on_each_atom": {"HSE06": 0.035, "DD-PBE0": 0.035, "r²SCAN": 0.033, "PBEsol": 0.034}, "spin_in_its_sphere_in_HSE06": {"s": 0.004, "p": 0.013}, "isotropic_a_MHz": {"HSE06": -41.2, "DD-PBE0": -40.9, "r²SCAN": -39.2, "PBEsol": -35.9}, "core's_part_of_a_in_HSE06_MHz": 1.53, "axial_b_MHz": {"HSE06": -3.02, "DD-PBE0": -3.05, "r²SCAN": -2.69, "PBEsol": -2.72}, "principal_values_in_HSE06_MHz": [-47.2, -38.2, -38.1], "axis_of_b_in_HSE06": "-0.52 -0.47 0.72", "quadrupole_coupling_eQVzz/h_MHz": {"HSE06": -1.2, "DD-PBE0": -1.18, "r²SCAN": -1.15, "PBEsol": -1.01}, "η_in_HSE06": 0.83}, {"nucleus": "¹⁷⁷Hf", "count": 1, "place_Å": "0.32 2.59 -2.58", "from_the_nearest_atom_with_the_most_spin_Å": 3.67, "neighbours": "7 O at 2.03 to 2.29 Å", "spin_on_each_atom": {"HSE06": 0.014, "DD-PBE0": 0.014, "r²SCAN": 0.017, "PBEsol": 0.018}, "spin_in_its_sphere_in_HSE06": {"d": 0.014}, "isotropic_a_MHz": {"HSE06": 6.93, "DD-PBE0": 7.34, "r²SCAN": 5.64, "PBEsol": 9.61}, "axial_b_MHz": {"HSE06": -0.32, "DD-PBE0": -0.34, "r²SCAN": -0.34, "PBEsol": -0.49}, "principal_values_in_HSE06_MHz": [7.55, 6.94, 6.3]}], "agreement_between_methods": {"about": "Each is against HSE06. The overlap is 1 − Σ|s − s′|/Σ(|s| + |s′|) over all atoms, and is 1 where their spins are the same. The counts and the mean are over the shells above that have a principal value of 5 MHz or more in HSE06, and the mean is of the changes' sizes, in the principal value whose axis lies nearest to that of HSE06's largest. DD-PBE0 has nearly HSE06's share of exact exchange in this host, so their agreement is little test.", "DD-PBE0": {"overlap_of_the_atoms'_spins": 0.99, "shells_with_the_same_sign_of_a": "8 of 8", "same_strongest_shell": true, "mean_change_in_the_largest_principal_value_percent": 2}, "r²SCAN": {"overlap_of_the_atoms'_spins": 0.95, "shells_with_the_same_sign_of_a": "8 of 8", "same_strongest_shell": true, "mean_change_in_the_largest_principal_value_percent": 7}, "PBEsol": {"overlap_of_the_atoms'_spins": 0.92, "shells_with_the_same_sign_of_a": "8 of 8", "same_strongest_shell": true, "mean_change_in_the_largest_principal_value_percent": 18}}, "host_crystal": {"space_group": "Pca2_1", "primitive_cell_Å": ["0.0000 5.0301 0.0000", "0.0000 0.0000 5.0588", "5.2461 0.0000 0.0000"], "supercell_matrix": [[-2, 1, -1], [1, -2, -1], [-1, -2, 1]], "nearest_image_Å": 12.4}, "run_times": ["a rough start in PBEsol or PBEsol+U, an HSE06 relaxation, and the couplings in HSE06 and then in the three other methods, in VASP (144 atoms): 6,496 s on 16 vCPUs (Intel Xeon)."]}